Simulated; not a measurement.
{"formula": "BaSiO3", "space_group": "P2_12_12_1", "property": "point defect", "of": {"defect": "N on O's site", "site": ["O", "4a", 0.1771, 0.2794, 0.5434]}, "method": {"name": "HSE06 supercell at one k-point, with the atoms relaxed from where r²SCAN left them after a search in PBEsol, and corrected for its size, with r²SCAN's changes of energy in a larger supercell of 160 atoms", "program": "VASP 6.6.1, with our DFT code for the band gap and the permittivities, and pydefect 0.10.1 for the correction", "known_error": "Only two deep acceptors' levels were checked, which were 0.06 and 0.13 eV deeper than measured; those tests had no larger supercell and no relaxation in the hybrid."}, "notes": ["Only the nearest neighbours are listed, so longer bonds may be left out. An element's sites are numbered in the order in which the structure lists them.", "The remaining notes are on the crystal's structure and ground state.", "A real form can lie above another if it is made at high pressure or temperature. DFT can also misrank two forms, as r²SCAN puts rutile above anatase, and hcp Co above bcc.", "The gap in r²SCAN is typically 20 to 30% too narrow, by our tests."], "caution": "Some of these results are doubtful; see the notes after them.", "structure": {"cell": {"a": 4.589, "b": 5.618, "c": 12.475}, "sites": [["Ba", "4a", 0.229, 0.1867, 0.1426], ["Si", "4a", 0.1759, 0.8004, 0.9266], ["O", "4a", 0.1771, 0.2794, 0.5434], ["O", "4a", 0.2408, 0.0762, 0.904], ["O", "4a", 0.2436, 0.6141, 0.8329]], "relaxed_in": "r²SCAN", "starting_structure": "a calculated one from the Materials Project"}, "values": {"host_band_gap_eV": 6.39, "stable_charges": [1, 0, -1], "transition_levels": [{"charges": "+1/0", "above_valence_band_eV": 0.98, "below_conduction_band_eV": 5.41}, {"charges": "0/-1", "above_valence_band_eV": 2.25, "below_conduction_band_eV": 4.14}], "capture_of_a_carrier": {"charge_before": 0, "captures": "electron", "zero_phonon_line_eV": 4.14, "relaxation_energy_eV": 1.3, "mean_phonon_energy_meV": 78, "huang_rhys_factor": 16.6, "classical_barrier_to_nonradiative_capture_eV": 1.56, "emission_peak_if_radiative_eV": 2.84, "emission_width_at_300_K_eV": 0.79}}, "ground_state": {"method": "r²SCAN", "program": "our DFT code", "energy_above_hull_meV_per_atom": 15, "magnetic_order": "none"}, "notes_on_the_results": {"notes": ["Charges from +1 to −1 were calculated, in a supercell of 80 atoms whose images lie 10.8 Å apart. There, at one mean-value k-point, away from Γ, VASP relaxed 46 defect structures with PBEsol, and then, with r²SCAN, the best at each charge that the defect held. A relaxation stops, often at its first step in the second functional, once it is predicted to gain under 4 meV more in the first or 8 meV in the second, and that gain is counted. One that runs out of steps may have up to 50 meV left. The size correction (after Kumagai and Oba) uses a static permittivity of 10.3 to 16.2 by axis. Each of three sites of O had its own search through the charges. The numbers here are for the site O1, on which the defect costs least in r²SCAN, to within 0.05 eV, at a charge of 0.", "VASP then relaxed the perfect cell and three of the defect's structures in HSE06, on the same lattice. The perfect cell's atoms moved by up to 0.02 Å, which gained 0.03 eV, and the defect's structures were given the same moves beforehand. The valence-band top is the perfect cell's highest level, moved by r²SCAN's step from its k-point to the true top. The gap of 6.39 eV is HSE06's by our DFT code on r²SCAN's structure, plus the 0.01 eV by which relaxing widened it at the cell's k-point.", "With r²SCAN, VASP also relaxed the states that are stable or nearly so in a larger supercell, of 160 atoms whose images lie 14.5 Å apart, and corrected them likewise. That changed their energies by −0.08 eV at +1, +0.01 eV at 0 and −0.01 eV at −1. HSE06 wasn't run in that cell, and its energies at those charges are given the same changes.", "As the Fermi level rises through the gap, the defect's charge goes from +1 to 0, then −1. (+1/0) lies 0.98 eV above the valence-band top and 5.41 eV below the conduction-band bottom. (0/−1) lies 2.25 eV above the valence-band top and 4.14 eV below the conduction-band bottom.", "Counting from the valence-band top, the study from r²SCAN's energies, in HSE06's gap of 6.38 eV on r²SCAN's structure, has (+1/0) at 0.77 eV; (0/−1) at 2.35 eV.", "At a charge of −1, it has 2 Si at 1.68 Å, where O had 2 Si at 1.66 Å. At a charge of 0, with one unpaired electron and 69% of the atoms' spin on one N, it has 2 Si at 1.73 Å, where O had 2 Si at 1.66 Å. At a charge of +1, it has 1 O at 1.65 Å and 2 Si at 1.68 to 1.77 Å, where O had 2 Si at 1.66 Å, and lies 0.4 Å off the site, and one O atom has moved 0.8 Å towards the defect's site.", "The defect's own relaxation in HSE06 gained 0.04 eV at +1, 0.01 eV at 0 and 0.03 eV at −1.", "At a charge of 0 the defect can capture an electron from the conduction-band bottom, which frees 4.14 eV. The atoms then move, by 3.7 amu^½ Å in mass-weighted distance, and give 1.30 eV to phonons, so the emission peaks at 2.84 eV. Of that relaxation, 0.45 eV is the correction for the cell's size, mostly for the ions' polarisation beyond it. The motion and its forces are only those within the cell. By the forces that set off that motion, the phonons' mean energy is 78 meV, and so the Huang–Rhys factor is 17. That makes the band 0.75 eV wide at half its height in the cold, and 0.79 eV at 300 K. The two states' parabolas cross 1.6 eV up, which is the classical barrier to capture without light. Any error in HSE06's gap passes into these energies. Stiff modes rule the phonons' mean energy, so the Huang–Rhys factor is a lower bound. In our one test, HSE06 put the emission of C in GaN 0.6 eV too low.", "The levels on the other sites are only for information, and are from r²SCAN's energies in the first supercell, counted from HSE06's valence-band top. On O3 it costs 0.97 eV more in mid-gap, and has (+1/0) at 1.54 eV; (0/−1) at 2.99 eV. On O2 it costs 0.99 eV more in mid-gap, and has (+1/0) at 1.52 eV; (0/−1) at 3.04 eV.", "In the study in r²SCAN, the last hole at a charge of +1 is bound hardly more deeply, if at all, than one that traps itself in the perfect crystal, which gains 0.98 eV with its self-interaction avoided. So it may belong or pass to the host, and that charge may not be stable. HSE06 often makes so wide a gap too narrow, by a few tenths of an eV or, in the widest, by over 2 eV, so levels may lie further from one edge or both than is given, and one just inside the true gap may be missed.", "The remaining notes are on the crystal's structure and ground state.", "The crystal lies 15 meV per atom above another structure of this formula, one from the Materials Project in space group C2/c."]}, "run_times": {"this_property": ["Our DFT code, r²SCAN single point (20 atoms, 32 k-points): 8 s on 4 vCPUs (AMD EPYC 9R45).", "Our DFT code, HSE06 single point with band energies (20 atoms, 18 k-points, bands at 7 k-points): 71 s on 16 vCPUs (AMD EPYC 9R45).", "Our DFT code, r²SCAN single point with band energies (20 atoms, 64 k-points, bands at 4 k-points): 16 s on 4 vCPUs (Intel Xeon 6975P-C).", "Our DFT code, r²SCAN DFPT Γ-point phonons, permittivity and Born charges with their ground state (20 atoms, 32 k-points, further k-points of its own for the field's response): 47 s on 16 vCPUs (AMD EPYC).", "pydefect, finite-size charge corrections, 47 runs: 2 to 5 s each on 4 vCPUs, summing to 2.6 min.", "Its runs, timed or not, include those on the perfect crystal, and the semilocal search for the defect's structures."]}}